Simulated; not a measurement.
{"formula": "LaCeVN4", "space_group": "Cmcm", "property": "electric field gradients and quadrupole couplings", "method": {"name": "r²SCAN", "program": "dft", "known_error": "In our tests on 74 crystals, 83 quadrupole couplings of various elements lay typically 10% from the measured ones, and within 25% four times in five, though small ones can be far off."}, "notes": ["The gradients are for atoms at rest. Vzz is the tensor's principal value of largest size. A coupling is the size of eQVzz/h, for the isotope's tabulated quadrupole moment Q (Stone, IAEA, INDC(NDS)-0833, 2021). A site's number counts its element's sites in the structure's order.", "Spin–orbit coupling is left out, which can move the gradients at and beside Ce. In our tests it moved some heavy elements' by next to nothing, and Bi's in Bi₂Se₃ by over half.", "The remaining notes are on the crystal's structure and ground state.", "r²SCAN leaves the 4f electron of trivalent Ce at the Fermi level, which can make an insulator a metal. A partly filled 4f shell has several states in r²SCAN, and a calculation can end in one that is up to 0.1 eV per atom above the lowest."], "caution": "Some of these results are doubtful; see the notes after them.", "structure": {"cell": {"a": 5.384, "b": 12.757, "c": 5.418}, "sites": [["La", "4c", 0, 0.1103, 0.25], ["Ce", "4c", 0, 0.3948, 0.25], ["V", "4c", 0, 0.7701, 0.25], ["N", "4c", 0, 0.5607, 0.25], ["N", "4c", 0, 0.91, 0.25], ["N", "8d", 0.25, 0.25, 0]], "relaxed_in": "r²SCAN", "starting_structure": "a calculated one from the Alexandria database"}, "values": {"sites": {"La": {"Vzz_1e21_V_per_m2": -7.21, "asymmetry": 0.38, "isotope": "139La", "quadrupole_coupling_size_MHz": 35.9, "highest_NQR_line_MHz": 7.58}, "Ce": {"Vzz_1e21_V_per_m2": null}, "V": {"Vzz_1e21_V_per_m2": 6.55, "asymmetry": 0.04, "Vzz_axis": "along b (towards a neighbouring N)", "isotope": "51V", "quadrupole_coupling_size_MHz": 8.24, "highest_NQR_line_MHz": 1.77}, "N1": {"Vzz_1e21_V_per_m2": -1.34, "asymmetry": 0.01, "isotope": "14N", "quadrupole_coupling_size_MHz": 0.663, "highest_NQR_line_MHz": 0.499}, "N2": {"Vzz_1e21_V_per_m2": -2.04, "asymmetry": 0.38, "isotope": "14N", "quadrupole_coupling_size_MHz": 1.01, "highest_NQR_line_MHz": 0.85}, "N3": {"Vzz_1e21_V_per_m2": 1.34, "asymmetry": 0.92, "isotope": "14N", "quadrupole_coupling_size_MHz": 0.662, "highest_NQR_line_MHz": 0.649}}}, "ground_state": {"method": "r²SCAN", "program": "dft", "energy_above_hull_meV_per_atom": 35, "magnetic_order": "none"}, "notes_on_the_results": {"notes": ["In 10²¹ V/m², Vzz comes out as −18.4 (asymmetry 0.01) at Ce. That isn't given as a value, since the f shell may be partly filled, and this calculation can't be relied on for which of its orbitals are filled.", "By Löwdin's projections, V's d orbitals hold 3.45 electrons, and dxy + dx²−y² − (dxz + dyz)/2 − dz² is −0.01, with z along the axis of Vzz. These counts move charge from anions to cations, so they compare only between sites with like neighbours, and to about 0.03 electron. A positive imbalance makes Vzz more positive, but uneven p orbitals, which aren't counted, often outweigh it.", "At La, N1, N2 and N3, a coarser mesh of k-points may change the gradient by up to a quarter, or by 0.04 × 10²¹ V/m² where it is small.", "Where the asymmetry is near 1, Vzz's sign and axis say little.", "The remaining notes are on the crystal's structure and ground state.", "The ground state's bands, in r²SCAN, touch or overlap only slightly, and that functional can close a real gap."]}, "run_times": {"this_property": ["r²SCAN single point with electric field gradients, 2 runs (14 atoms): 18 s (1,050 k-points) and 31 s (480 k-points) on 16 vCPUs.", "r²SCAN single point (14 atoms, 480 k-points): 11 s on 16 vCPUs (AMD EPYC).", "Together these used 16 vCPU-minutes."]}}